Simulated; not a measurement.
{"formula": "Rb3PaSe8", "space_group": "I-42m", "property": "relaxed structure and formation energy", "method": {"name": "r²SCAN+rVV10", "program": "dft", "known_error": "On compounds of Pa to Cm in our tests, with or without rVV10, it missed over 50 measured formation enthalpies by 0.07 to 0.08 eV per atom and 147 volumes by 2.2% on average. Its competing phases and elements may have used any of our builds. Put on one zero, their energies agreed within 0.13 meV per atom in nine of ten, but about one magnetic run in fifty ended in another state."}, "notes": ["A learned potential took the relaxation's first steps, and DFT finished it. No distortion of lower symmetry was looked for, except any that an order of spins or orbitals brings, so the crystal may be unstable against one.", "The values with spin–orbit coupling rest on a further run, with no atom moved. All the others leave it out. With Pa to Cm we haven't tested the coupling's effect on the formation energy against measurement, and it can differ much between functionals and between programs.", "The hull is built from a list of measured and predicted phases of these elements, in the same method. Most of those were relaxed by a learned potential and then loosely by DFT, which in a few left the potential's cell as it was.", "In our tests the cohesive energies of Th to Cm missed by up to 1 eV per atom.", "A label such as Rb1 counts that element's sites, in the structure's order.", "The formation energy is relative to bcc Rb, tetragonal Pa and trigonal Se.", "Our list of phases has no other structure of this formula, so none was compared.", "Few compounds of Pa have been made, so a missing competing phase is likelier than usual.", "Protactinium has no stable isotope, so this crystal is radioactive.", "The gap in r²SCAN+rVV10 is typically 20 to 30% too narrow, by our tests.", "With spin–orbit coupling a gap in r²SCAN+rVV10 is usually too narrow, so it needn't be nearer the real one than the gap without."], "structure": {"cell": {"a": 8.884, "c": 10.014}, "sites": [["Rb", "2a", 0, 0, 0], ["Rb", "4d", 0, 0.5, 0.25], ["Pa", "2b", 0, 0, 0.5], ["Se", "8i", 0.1427, 0.1427, 0.2827], ["Se", "8i", 0.2277, 0.2277, 0.4951]], "relaxed_in": "r²SCAN+rVV10", "before_relaxation": {"source": "a calculated one from the Alexandria database", "space_group": "I-42m", "cell": {"a": 9.075, "c": 10.255}, "sites": [["Rb", "2a", 0, 0, 0], ["Rb", "4d", 0, 0.5, 0.25], ["Pa", "2b", 0, 0, 0.5], ["Se", "8i", 0.1436, 0.1436, 0.2882], ["Se", "8i", 0.2241, 0.2241, 0.5001]]}}, "values": {"formation_energy_eV_per_atom": -1.097, "energy_above_hull_meV_per_atom": 0, "cohesive_energy_eV_per_atom": 3.68, "band_gap_eV": 1.43, "gap_is_direct": false, "least_direct_gap_eV": 1.51, "density_g_per_cm3": 4.7, "volume_Å3_per_atom": 32.93, "magnetic_order": "none", "formation_energy_with_spin_orbit_eV_per_atom": -1.102, "band_gap_with_spin_orbit_eV": 1.25, "least_direct_gap_with_spin_orbit_eV": 1.29, "dimensions_of_bonding": 3, "is_polar": false, "nearest_neighbours_Å": {"Se–Se": 2.38, "Pa–Se": 2.82, "Rb–Se": 3.35}, "neighbours": {"Rb1": "8 Se (4 at 3.35 and 4 at 3.42 Å)", "Rb2": "12 Se (4 at 3.43, 4 at 4.00 and 4 at 4.06 Å)", "Pa": "8 Se (4 at 2.82 and 4 at 2.86 Å)", "Se1": "1 Se at 2.38 Å, 1 Pa at 2.82 Å and 3 Rb (1 at 3.35 and 2 at 3.43 Å)", "Se2": "1 Se at 2.38 Å, 1 Pa at 2.86 Å and 5 Rb (1 at 3.42, 2 at 4.00 and 2 at 4.06 Å)"}, "lowest_mixture_of_other_formulas": [{"formula": "Rb2Se5", "space_group": "P2_12_12_1", "share_of_atoms": 0.583, "formation_energy_eV_per_atom": -0.71, "structure_is_from": "the Materials Project"}, {"formula": "RbPaSe3", "space_group": "Cmcm", "share_of_atoms": 0.417, "formation_energy_eV_per_atom": -1.597, "structure_is_from": "our own calculations"}], "energy_above_that_mixture_meV_per_atom": -18}, "notes_on_the_results": {"notes": ["The relaxed crystal is itself among the listed phases, one from Alexandria.", "No moments survive from a start with parallel spins.", "The band gap is indirect, from the zone-boundary point k = (0.5, 0.5, 0) to the zone-boundary point k = (0.5, 0, 0.5). The least direct gap lies at the zone-boundary point k = (0.5, 0.5, 0). Here k is in the reciprocal axes of the conventional cell."]}, "run_times": {"relaxation_and_ground_state": ["The learned potential PET-MAD, first guess at the structure, which DFT may not use (12 atoms): 12 s on 4 vCPUs (Intel Xeon).", "r²SCAN+rVV10 single point, 3 runs (12 atoms): from 7 s (16 k-points) to 33 s (5×5×5 k-mesh) on 4 vCPUs, summing to 67 s.", "r²SCAN+rVV10 relaxation (12 atoms, 3×3×3 k-mesh, 6 steps): 22 s on 4 vCPUs (AMD EPYC).", "r²SCAN+rVV10 single point with band energies, 2 runs (12 atoms, 3×3×3 k-mesh): 16 s (bands at 37 k-points) and 25 s (bands at 30 k-points) on 16 vCPUs (Intel Xeon).", "r²SCAN+rVV10 single point with band energies (12 atoms, 3×3×3 k-mesh, bands at 28 k-points): 17 s on 4 vCPUs (AMD EPYC).", "r²SCAN+rVV10+SOC single point with band energies, 2 runs (12 atoms, 16 k-points): 15 s (bands at 9 k-points) and 28 s (with a search for the band edges over many further k-points) on 16 vCPUs.", "Together these used 30 vCPU-minutes."]}}